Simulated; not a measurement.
{"film": "amorphous In–Ga–Zn oxide (In:Ga:Zn = 2:1:1)", "defect": "none", "method": "Plane-wave PAW DFT in VASP 6.6.1, with the potentials In_d, Ga_d_GW, Zn, O and H, at 450 eV, in a periodic amorphous cell of about 72 metal atoms, made self-consistent at the one k-point (¼, ¼, ¼). Each run begins with a rough one in PBEsol, which in a charged cell gives a BRMIX warning, as it starts from neutral atoms. Every run is a single point at a structure that r²SCAN relaxed in our DFT code, in a cell that a learned potential had quenched. r²SCAN and LAK are meta-GGAs, and HSE06 is a screened hybrid. A quadrupole coupling, as NMR sees it, is C_Q = eQV_zz/h, where V_zz is the largest principal value in size of the electric field gradient at the nucleus, with the atoms at rest and no spin. η is that tensor's asymmetry, from 0 to 1, and near 1 the sign of C_Q means little. Q is 2.85783 for ²H, −25.58 for ¹⁷O, 772 for ¹¹⁵In, 107 for ⁷¹Ga and 122 for ⁶⁷Zn, in mb (Pyykkö, Mol. Phys. 116, 1328, 2018), the last good to 8%. The cores are frozen, so their polarisation is left out. Semicore r²SCAN frees the s and p shells under the metals' d shells, with their _sv_GW potentials at 520 eV. In, Ga and Zn count as bonded to O within 2.65, 2.35 and 2.5 Å, and to H within 2.45, 2.2 and 2.25, and H to O within 1.3.", "film's_making": "The film is modelled by 8 cubic, periodic and stoichiometric cells of 171 atoms, with no surface and no hydrogen of their own. A learned potential cooled each from a melt, at 10 K/ps from 1,900 to 700 K, at no pressure. r²SCAN relaxed the cells to zero pressure, though a cube keeps a shear stress of about 1 GPa, and aged them: it put a vacancy (neutral, and +2) or a proton at each O, or a hydride beside each metal atom, relaxed, undid that and relaxed again, and kept any form that was over 0.04 eV lower with no O–O or metal–metal bond. A wider search can still find lower ones. A sputtered or ALD film isn't made so, and its structure may differ.", "known_errors": "Against PySCF's r²SCAN with all electrons in 11 small molecules, the gradients at In, Ga and Zn were on average 10 to 12% too small with the usual potentials, and 2 to 4% with semicore ones, which free the next s and p shells. With either they were about 4% too small at O, and 3% too large at H. In four cells of amorphous InGaZnO₄, semicore potentials raised In's by 10%, Ga's by 9% and Zn's by 4%. No value here is corrected for that. In five defects' cells with the usual potentials, a cutoff of 600 eV or four k-points moved an element's in r²SCAN by under 1% on average. No larger cell was tried, and no second code has repeated a film.", "lab_check": "Against seven measured couplings of Zn, Ga and O in crystalline oxides and hydroxides, r²SCAN's median miss was 20%, which misses our bar of 15%, LAK's 20% and HSE06's 18%. r²SCAN's were 20 to 26% too small at three Ga, 43% at the one Zn, and up to 17% too large at three O. With semicore potentials, which we tried afterwards, its median miss was 18%. We found none at In or H, or in a film.", "series": "Quadrupole couplings: perfect cells of amorphous In–Ga–Zn oxide (In:Ga:Zn = 2:1:1)", "cell": {"name": "cell 6", "atoms": "In36 Ga18 Zn18 O99", "side_Å": 13.0, "film's_density_g/cm³": 6.1}, "¹¹⁵In": {"columns": "the atom (and its neighbours), its shortest and longest bonds in Å, C_Q in MHz in r²SCAN, LAK, HSE06 and semicore r²SCAN, and η in r²SCAN", "rows": ["0 (4 O) 2.04 2.11 109 109 113 127 0.44", "1 (6 O) 2.10 2.32 161 158 171 180 0.72", "2 (6 O) 2.09 2.32 239 239 250 247 0.12", "3 (6 O) 2.09 2.53 -221 -219 -233 -229 0.99", "4 (6 O) 2.05 2.45 -254 -254 -268 -263 0.21", "5 (6 O) 2.11 2.46 223 220 236 242 0.82", "6 (6 O) 2.11 2.62 320 318 338 357 0.66", "7 (6 O) 2.10 2.29 130 129 136 151 0.62", "8 (6 O) 2.14 2.34 173 169 182 183 0.41", "9 (5 O) 2.03 2.39 182 180 190 198 0.62", "10 (5 O) 2.07 2.48 227 225 240 248 0.97", "11 (6 O) 2.13 2.65 -128 -128 -133 -133 0.76", "12 (6 O) 2.10 2.65 256 254 270 282 0.29", "13 (5 O) 2.03 2.34 -339 -337 -359 -368 0.33", "14 (5 O) 2.07 2.16 196 195 207 217 0.56", "15 (5 O) 2.08 2.25 -167 -166 -177 -190 0.33", "16 (5 O) 2.08 2.20 74 73 77 73 0.77", "17 (6 O) 2.13 2.32 149 146 158 153 0.71", "18 (6 O) 2.06 2.25 -261 -259 -272 -269 0.23", "19 (5 O) 2.04 2.18 258 255 272 272 0.81", "20 (6 O) 2.10 2.31 138 136 143 144 0.51", "21 (6 O) 2.16 2.26 138 137 146 154 0.36", "22 (6 O) 2.07 2.45 205 204 216 216 0.91", "23 (6 O) 2.10 2.42 -244 -243 -259 -264 0.96", "24 (5 O) 2.04 2.27 198 196 208 211 0.11", "25 (5 O) 2.02 2.22 314 310 328 346 0.84", "26 (5 O) 2.05 2.29 229 227 241 265 0.91", "27 (6 O) 2.14 2.27 98 97 103 121 0.36", "28 (5 O) 2.07 2.24 169 168 178 181 0.45", "29 (6 O) 2.07 2.42 309 307 321 332 0.35", "30 (6 O) 2.12 2.31 200 198 211 221 0.29", "31 (6 O) 2.06 2.53 -274 -272 -292 -295 0.51", "32 (5 O) 2.04 2.42 243 241 254 253 0.60", "33 (5 O) 2.05 2.26 -147 -146 -156 -153 0.11", "34 (6 O) 2.10 2.45 -189 -188 -198 -199 0.51", "35 (5 O) 2.02 2.23 272 269 288 302 0.65"], "mean_size_of_C_Q_MHz": {"all": {"r²SCAN": 207, "LAK": 205, "HSE06": 217, "semicore r²SCAN": 223}, "the 14 with 5 O": {"r²SCAN": 215, "LAK": 213, "HSE06": 227, "semicore r²SCAN": 234}, "the 21 with 6 O": {"r²SCAN": 205, "LAK": 204, "HSE06": 216, "semicore r²SCAN": 221}}}, "⁷¹Ga": {"columns": "the atom (and its neighbours), its shortest and longest bonds in Å, C_Q in MHz in r²SCAN, LAK, HSE06 and semicore r²SCAN, and η in r²SCAN", "rows": ["36 (4 O) 1.81 1.87 -12.4 -12.3 -12.8 -13.4 0.97", "37 (5 O) 1.83 2.25 21.4 21.8 22.2 23.0 0.36", "38 (4 O) 1.81 1.89 20.7 20.7 21.4 22.8 0.73", "39 (4 O) 1.84 1.93 21.3 21.4 22.0 23.1 0.82", "40 (4 O) 1.80 1.93 24.3 24.4 25.3 26.2 0.75", "41 (5 O) 1.86 2.33 23.8 23.9 24.5 25.3 0.32", "42 (4 O) 1.81 1.88 11.7 11.7 12.2 13.0 0.40", "43 (4 O) 1.83 1.89 15.7 15.8 16.1 16.4 0.41", "44 (4 O) 1.84 1.89 -11.9 -12.0 -12.5 -13.3 0.69", "45 (5 O) 1.85 1.99 8.0 8.0 8.2 8.7 0.74", "46 (4 O) 1.83 1.89 9.8 9.8 10.1 10.5 0.52", "47 (4 O) 1.80 1.93 25.0 25.1 25.9 26.8 0.40", "48 (4 O) 1.83 1.91 -15.4 -15.4 -16.0 -16.7 0.84", "49 (4 O) 1.83 1.88 18.8 18.8 19.5 20.5 0.57", "50 (5 O) 1.84 2.20 -7.9 -8.0 -8.4 -9.0 0.72", "51 (4 O) 1.85 2.00 21.6 21.9 22.3 23.2 0.70", "52 (4 O) 1.83 1.89 19.0 19.0 19.5 20.4 0.10", "53 (5 O) 1.90 2.00 17.0 17.0 17.5 18.8 0.32"], "mean_size_of_C_Q_MHz": {"all": {"r²SCAN": 17.0, "LAK": 17.1, "HSE06": 17.6, "semicore r²SCAN": 18.4}, "the 13 with 4 O": {"r²SCAN": 17.5, "LAK": 17.6, "HSE06": 18.1, "semicore r²SCAN": 19.0}, "the 5 with 5 O": {"r²SCAN": 15.6, "LAK": 15.8, "HSE06": 16.2, "semicore r²SCAN": 17.0}}}, "⁶⁷Zn": {"columns": "the atom (and its neighbours), its shortest and longest bonds in Å, C_Q in MHz in r²SCAN, LAK, HSE06 and semicore r²SCAN, and η in r²SCAN", "rows": ["54 (4 O) 1.92 2.13 26.7 27.2 -27.5 27.6 0.98", "55 (4 O) 1.94 2.05 -21.9 -22.2 -22.7 -23.1 0.95", "56 (4 O) 1.92 2.06 13.3 13.7 13.6 13.9 0.78", "57 (4 O) 1.87 2.04 17.8 18.0 -18.3 18.5 0.97", "58 (4 O) 1.95 2.14 -13.2 -13.4 -13.4 -14.2 0.87", "59 (5 O) 1.99 2.47 -7.0 -7.2 -7.1 -8.1 0.73", "60 (5 O) 1.95 2.44 -18.2 -18.6 -18.8 -18.0 0.06", "61 (4 O) 1.94 2.02 -15.3 -15.6 -16.1 -15.8 0.22", "62 (4 O) 1.89 2.05 28.3 28.8 28.7 29.3 0.06", "63 (4 O) 1.96 2.12 -24.0 -24.5 -24.9 -24.6 0.66", "64 (3 O) 1.84 1.96 53.2 54.0 53.8 55.5 0.47", "65 (5 O) 2.00 2.21 -17.0 -17.4 -17.5 -17.5 0.98", "66 (4 O) 1.88 2.24 36.0 36.7 36.5 36.6 0.53", "67 (4 O) 1.93 2.07 -15.8 -16.1 -16.4 -16.1 0.89", "68 (5 O) 2.02 2.37 -10.4 -10.7 -10.9 -11.6 0.63", "69 (4 O) 1.86 2.09 -36.8 -36.7 -39.3 -37.6 0.13", "70 (4 O) 1.87 2.30 -37.6 -38.1 -39.3 -39.2 0.95", "71 (4 O) 1.95 2.08 49.0 50.1 48.9 51.1 0.06"], "mean_size_of_C_Q_MHz": {"all": {"r²SCAN": 24.5, "LAK": 24.9, "HSE06": 25.2, "semicore r²SCAN": 25.5}, "the 13 with 4 O": {"r²SCAN": 25.8, "LAK": 26.2, "HSE06": 26.6, "semicore r²SCAN": 26.8}, "the 4 with 5 O": {"r²SCAN": 13.2, "LAK": 13.5, "HSE06": 13.6, "semicore r²SCAN": 13.8}}}, "¹⁷O": {"columns": "the atom (and its neighbours), its shortest and longest bonds in Å, C_Q in MHz in r²SCAN, LAK, HSE06 and semicore r²SCAN, and η in r²SCAN", "rows": ["72 (In2GaZn) 1.94 2.25 1.98 1.95 1.96 1.98 0.90", "73 (In2GaZn) 1.85 2.65 3.66 3.41 3.85 3.67 0.38", "74 (InGa2) 1.83 2.13 5.20 4.84 5.43 5.20 0.54", "75 (InGa2Zn) 1.88 2.48 2.74 2.60 2.83 2.75 0.33", "76 (In2Zn2) 2.00 2.44 3.34 3.16 3.52 3.32 0.77", "77 (In2Ga) 1.81 2.16 2.98 2.77 3.12 2.99 0.45", "78 (In3Zn) 2.03 2.27 -3.41 -3.23 -3.56 -3.38 0.51", "79 (In3) 2.05 2.13 4.54 4.26 4.77 4.53 0.22", "80 (In2Zn2) 1.94 2.20 0.93 0.92 -0.94 0.91 0.83", "81 (In2Ga) 1.89 2.11 3.94 3.53 4.22 3.94 0.73", "82 (In2GaZn) 1.86 2.53 -2.40 -2.34 -2.45 -2.42 0.30", "83 (In3Ga) 2.07 2.20 3.25 3.04 3.44 3.25 0.74", "84 (In2GaZn) 1.88 2.31 2.60 2.43 2.73 2.61 0.83", "85 (In3) 2.03 2.12 4.14 3.75 4.45 4.13 0.51", "86 (InGaZn2) 1.89 2.47 4.59 4.34 4.75 4.59 0.60", "87 (In3) 2.09 2.14 3.85 3.52 4.03 3.85 0.35", "88 (In2Ga) 1.85 2.09 4.56 4.24 4.79 4.57 0.37", "89 (In2GaZn) 1.89 2.35 -2.89 -2.81 -3.00 -2.90 0.56", "90 (InGa2Zn) 1.91 2.62 2.84 2.75 2.94 2.86 0.38", "91 (In2Zn) 2.06 2.12 -2.75 -2.55 -2.98 -2.74 0.89", "92 (In3Ga) 1.97 2.29 -1.46 -1.45 -1.46 -1.46 0.86", "93 (In3Zn) 1.96 2.42 3.23 3.06 3.35 3.22 0.70", "94 (In3Zn) 1.96 2.32 2.29 2.18 2.41 2.29 0.57", "95 (In3Zn) 2.04 2.23 -1.80 -1.69 -1.95 -1.79 0.64", "96 (In2GaZn) 2.02 2.34 2.51 2.39 2.59 2.49 0.08", "97 (In2Ga) 1.89 2.08 3.98 3.57 4.27 3.99 0.77", "98 (InZn3) 1.88 2.30 -1.59 -1.46 -1.69 -1.58 0.82", "99 (In2Ga) 1.87 2.14 5.05 4.67 5.23 5.04 0.51", "100 (In2Zn2) 1.94 2.25 2.07 1.94 2.18 2.06 0.49", "101 (In2Ga) 1.87 2.10 4.75 4.36 5.01 4.74 0.49", "102 (In3Zn) 2.08 2.45 4.43 4.18 4.63 4.41 0.57", "103 (InGa2) 1.85 2.24 5.45 5.13 5.67 5.46 0.33", "104 (InGa2) 1.84 2.19 5.12 4.79 5.33 5.13 0.88", "105 (In3Ga) 1.88 2.65 2.83 2.57 3.04 2.83 0.72", "106 (InZn3) 1.93 2.24 4.37 4.20 4.43 4.34 0.53", "107 (InGa2) 1.83 2.07 5.24 4.97 5.41 5.24 0.31", "108 (InGaZn2) 1.87 2.13 2.57 2.41 2.70 2.57 0.83", "109 (In3Zn) 1.96 2.31 0.88 0.82 0.89 0.87 0.49", "110 (Ga2Zn) 1.89 1.93 4.87 4.57 5.04 4.87 0.49", "111 (In2Zn) 1.86 2.12 3.10 2.79 3.25 3.10 0.29", "112 (InGaZn) 1.83 2.07 4.15 3.93 4.29 4.14 0.78", "113 (In2Ga) 1.80 2.31 4.86 4.51 5.08 4.87 0.67", "114 (In3Zn) 1.95 2.24 -1.85 -1.74 -1.89 -1.83 0.47", "115 (In3Zn) 1.93 2.21 -1.55 -1.51 -1.62 -1.53 0.96", "116 (InZn3) 1.98 2.12 -1.85 -1.73 -1.98 -1.84 0.87", "117 (In3Ga) 1.97 2.22 3.53 3.34 3.69 3.52 0.47", "118 (In3Ga) 1.87 2.34 -3.58 -3.43 -3.68 -3.58 0.06", "119 (In2Zn2) 2.04 2.21 1.18 1.00 -1.40 1.18 0.98", "120 (InZn2) 1.87 2.05 4.88 4.53 5.11 4.88 0.50", "121 (In3Ga) 1.94 2.27 -2.36 -2.27 -2.41 -2.35 0.64", "122 (In3) 2.04 2.11 5.03 4.59 5.36 5.04 0.28", "123 (Ga2Zn) 1.84 2.01 4.65 4.38 4.82 4.66 0.86", "124 (In3) 2.10 2.23 3.42 3.06 3.71 3.44 0.47", "125 (In3Ga) 2.00 2.26 -1.49 -1.39 -1.57 -1.48 0.74", "126 (In2GaZn) 1.88 2.39 -3.04 -2.97 -3.05 -3.03 0.48", "127 (GaZn2) 1.84 1.89 5.61 5.32 5.80 5.62 0.24", "128 (In2Ga) 1.81 2.12 5.54 5.08 5.84 5.54 0.27", "129 (InGa2Zn) 1.83 2.25 3.59 3.37 3.74 3.60 0.84", "130 (In3Ga) 1.89 2.45 2.67 2.57 2.77 2.66 0.68", "131 (In3) 2.02 2.12 3.06 2.75 3.29 3.05 0.56", "132 (In2Ga) 1.86 2.18 4.95 4.55 5.24 4.96 0.81", "133 (In2GaZn) 1.85 2.46 -2.04 -1.97 -2.12 -2.06 0.79", "134 (In2GaZn) 1.86 2.45 -3.15 -3.00 -3.26 -3.15 0.95", "135 (InZn3) 1.99 2.22 -1.78 -1.63 -1.90 -1.77 0.47", "136 (In2Zn2) 1.99 2.21 4.54 4.23 4.77 4.54 0.31", "137 (In2Zn) 2.01 2.14 -3.56 -3.32 -3.76 -3.55 0.74", "138 (In2Ga) 1.84 2.15 4.00 3.65 4.29 4.02 0.50", "139 (In2GaZn) 1.92 2.33 2.63 2.48 2.73 2.61 0.50", "140 (InGaZn) 1.80 2.12 5.22 4.79 5.46 5.21 0.23", "141 (In3Ga) 1.84 2.53 3.51 3.33 3.66 3.52 0.29", "142 (In4) 2.14 2.42 -3.11 -2.89 -3.31 -3.10 0.85", "143 (In4) 2.04 2.35 -2.38 -2.21 -2.50 -2.36 0.14", "144 (In3Ga) 1.93 2.26 1.71 1.64 1.73 1.70 0.31", "145 (InGaZn) 1.81 2.13 4.01 3.67 4.23 4.01 0.87", "146 (In3) 2.08 2.25 3.60 3.35 3.83 3.59 0.80", "147 (In2Ga) 1.94 2.22 2.92 2.83 2.94 2.90 0.76", "148 (In2Ga) 1.83 2.15 4.00 3.73 4.19 3.99 0.45", "149 (Ga2Zn) 1.83 1.93 6.52 6.13 6.70 6.54 0.26", "150 (In2GaZn) 1.96 2.18 1.60 1.55 1.63 1.60 0.74", "151 (In4) 2.07 2.33 -2.55 -2.44 -2.68 -2.55 0.97", "152 (In3Zn) 1.99 2.28 -2.24 -2.13 -2.36 -2.23 0.40", "153 (In2GaZn) 1.88 2.42 -1.45 -1.35 -1.56 -1.46 0.60", "154 (InGaZn) 1.86 2.14 4.81 4.53 4.98 4.82 0.93", "155 (InGaZn2) 1.88 2.37 2.73 2.56 2.88 2.72 0.44", "156 (In2Ga) 1.88 2.12 5.37 4.91 5.68 5.37 0.17", "157 (In3Zn) 2.00 2.32 -3.07 -2.87 -3.27 -3.06 0.36", "158 (In3Ga) 2.00 2.29 1.34 1.28 1.37 1.33 0.73", "159 (InGa2) 1.86 2.19 3.90 3.59 4.14 3.92 0.47", "160 (In2Zn) 1.84 2.16 5.07 4.74 5.28 5.07 0.18", "161 (In2Ga) 1.84 2.18 5.44 5.03 5.69 5.45 0.52", "162 (InGaZn2) 1.89 2.14 4.40 4.17 4.61 4.41 0.49", "163 (InGa2) 1.86 2.19 5.69 5.33 5.91 5.70 0.74", "164 (InGa2) 1.85 2.14 4.99 4.61 5.25 5.01 0.60", "165 (In2Zn2) 1.95 2.17 -2.10 -1.89 -2.37 -2.08 0.55", "166 (GaZn2) 1.84 1.99 3.98 3.78 4.09 3.98 0.59", "167 (InGa2) 1.84 2.15 4.98 4.65 5.24 5.00 0.23", "168 (In2GaZn) 1.90 2.25 -2.68 -2.58 -2.71 -2.68 0.65", "169 (In4) 2.09 2.29 -1.86 -1.66 -2.02 -1.85 0.57", "170 (In2Ga) 1.85 2.24 3.79 3.52 3.98 3.80 0.22"], "mean_size_of_C_Q_MHz": {"all": {"r²SCAN": 3.43, "LAK": 3.21, "HSE06": 3.59, "semicore r²SCAN": 3.43}, "the 44 with 3 metals": {"r²SCAN": 4.49, "LAK": 4.16, "HSE06": 4.71, "semicore r²SCAN": 4.49}, "the 55 with 4 metals": {"r²SCAN": 2.59, "LAK": 2.45, "HSE06": 2.7, "semicore r²SCAN": 2.58}}}, "run_times": ["r²SCAN ground state, with core levels and field gradients, in VASP (171 atoms): 719 s on 16 vCPUs (AMD EPYC).", "LAK ground state, with core levels and field gradients, in VASP (171 atoms): 664 s on 16 vCPUs (AMD EPYC).", "HSE06 ground state, with core levels and field gradients, in VASP (171 atoms): 2,388 s on 16 vCPUs (AMD EPYC).", "semicore r²SCAN ground state, with core levels and field gradients, in VASP (171 atoms): 2,407 s on 16 vCPUs (AMD EPYC)."]}